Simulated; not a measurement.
{"formula": "CaMoO4", "space_group": "I4_1/a", "property": "the optical frequencies, with the atoms that move in each", "method": {"name": "lattice dynamics at Γ, starting from the crystal as relaxed in LDA", "program": "our DFT code", "run_in": "LDA", "as_run": ["Our DFT code calculated the vibrations at Γ by perturbation theory in LDA, for the relaxed crystal."], "in_general": "The harmonic frequencies at the zone centre of the primitive cell are calculated in the ground state's own method and magnetic order, for a metal or an insulator. They leave out the longitudinal shift, anharmonicity and the rest of the zone, so they can't show that a crystal is stable. Against 15 or more crystals' measurements, r²SCAN's and HSE06's highest frequency was typically 2 or 3% off, more if soft. Our DFT code gives the force constants, or VASP the forces on displaced atoms, from which our own scripts take them. The scripts impose the crystal's symmetry and the acoustic sum rule, and find the modes."}, "notes": ["Our DFT code calculated the vibrations at Γ by perturbation theory in LDA, for the relaxed crystal."], "values": {"lowest_optical_vibration_at_Γ_in_cm⁻¹": 101, "highest_vibration_at_Γ_without_the_longitudinal_shift_in_cm⁻¹": 890}, "structure": {"origin_choice": 2, "cell": {"a": 5.134, "c": 11.066}, "sites": [["Ca", "4a", 0, 0.25, 0.125], ["Mo", "4b", 0, 0.25, 0.625], ["O", "16f", 0.1579, 0.0075, 0.7121]], "relaxed_in": "LDA", "starting_structure": "a measured one from the Crystallography Open Database"}, "notes_on_the_results": {"notes": ["Optical vibrations at Γ in cm⁻¹, each with the element that has the largest share of its kinetic energy: 101 (72% Mo), 141 (×2, 94% O), 151 (×2, 63% Mo), 196 (39% Ca), 204 (×2, 82% Ca), 219 (×2, 74% Ca), 220 (100% O), 232 (89% Ca), 240 (61% O), 258 (100% O), 291 (×2, 86% O), 317 (×2, 86% O), 320 (100% O), 334 (91% O), 397 (96% O), 409 (×2, 94% O), 433 (95% O), 439 (100% O), 779 (84% O), 800 (×2, 78% O), 804 (×2, 80% O), 848 (78% O), 885 (100% O), 890 (100% O). In a polar crystal these are the transverse frequencies.", "Each element's frequency in cm⁻¹, if one of its atoms moved in every primitive cell, all in step, with the other atoms held, as a root mean square over sites and directions: Ca 214, Mo 390 and O 512. The root mean square of all the frequencies at Γ, with the three acoustic ones as zero, is 456 cm⁻¹."]}, "run_times": {"this_calculation": ["Our DFT code, LDA DFPT Γ-point phonons with their ground state (12 atoms, 75 k-points): 21 s on 16 vCPUs (Intel Xeon)."]}}